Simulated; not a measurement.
{"formula": "CaSb10O10S6", "space_group": "C2/c", "property": "point defect", "of": {"defect": "La on Ca's site"}, "method": {"name": "HSE06 supercell at one k-point, with the atoms held where r²SCAN left them after a search in PBEsol, and corrected for its size", "program": "VASP 6.6.1, with our DFT code for the band gap and the permittivities, and pydefect 0.10.1 for the correction"}, "notes": ["Charges from +1 to −1 were calculated, in a supercell of 108 atoms whose images lie 11.4 Å apart. There, at one mean-value k-point, away from Γ, VASP relaxed ten defect structures with PBEsol, and then, with r²SCAN, the best at each charge that the defect held. A relaxation stops, often at its first step in the second functional, once it is predicted to gain under 4 meV more in the first or 8 meV in the second, and that gain is counted. One that runs out of steps may have up to 50 meV left. The size correction (after Kumagai and Oba) uses a static permittivity taken as 15 to 26 by axis. In our DFT code's perturbation theory with r²SCAN a polar vibration is too near zero in frequency to fix the permittivity, and that vibration is taken as real and very soft.", "Only the nearest neighbours are listed, so longer bonds may be left out.", "The remaining notes are on the crystal's structure and ground state.", "The gap in r²SCAN is typically 20 to 30% too narrow, by our tests."], "caution": "Some of these results are doubtful; see the notes after them.", "values": {"host_band_gap_eV": 2.5, "stable_charges": [1, 0], "further_charges_may_be_stable": true, "transition_levels": [{"charges": "+1/0", "above_valence_band_eV": 2.44, "below_conduction_band_eV": 0.07, "kind": "shallow donor"}]}, "structure": {"cell": {"a": 25.599, "b": 5.721, "c": 17.142, "beta": 117.58}, "sites": [["Ca", "4e", 0, 0.0513, 0.25], ["Sb", "8f", 0.0484, 0.4932, 0.9096], ["Sb", "8f", 0.0601, 0.056, 0.0836], ["Sb", "8f", 0.097, 0.3885, 0.7501], ["Sb", "8f", 0.1638, 0.1131, 0.4503], ["Sb", "8f", 0.2261, 0.4095, 0.1324], ["O", "8f", 0.0242, 0.1698, 0.4815], ["O", "8f", 0.0298, 0.3844, 0.1796], ["O", "8f", 0.0438, 0.1439, 0.6637], ["O", "8f", 0.0615, 0.2808, 0.8251], ["O", "8f", 0.0824, 0.2451, 0.3717], ["S", "8f", 0.1723, 0.0722, 0.3119], ["S", "8f", 0.1751, 0.2533, 0.6417], ["S", "8f", 0.2043, 0.4836, 0.9742]], "relaxed_in": "r²SCAN", "starting_structure": "a measured one from the Crystallography Open Database"}, "ground_state": {"method": "r²SCAN", "program": "our DFT code", "energy_above_hull_meV_per_atom": 0, "magnetic_order": "none"}, "notes_on_the_results": {"notes": ["The perfect crystal gains by a distortion that a defect or a carrier set off in another calculation, so it is probably unstable at 0 K, and these numbers are for the undistorted form.", "VASP then ran HSE06 on two of the defect's structures and on the perfect cell, with the atoms held. Those are the states that were stable in r²SCAN or might become so, with any other spin that lay lowest in PBEsol but that neither of the two could hold, and the hybrid hasn't tested any other charge. The valence-band top is the perfect cell's highest level, moved by r²SCAN's step from its k-point to the true top, and the gap of 2.5 eV is HSE06's by our DFT code. These values leave out spin–orbit coupling, which narrows the ground state's gap by 0.04 eV.", "As the Fermi level rises through the gap, the defect's charge goes from +1 to 0. (+1/0) is shallow: no deeper state of its electron was found, and a hydrogen-like model with a calculated band mass of 1.8 free-electron masses binds it by roughly 0.067 eV. No negative state was found to be stable in the gap.", "Counting from the valence-band top, the study from r²SCAN's energies, in the same gap, has (+1/0) shallow, about 0.067 eV from the conduction-band bottom by a hydrogen-like model.", "At a charge of +1, it has 8 O at 2.47 to 2.57 Å, where Ca had 8 O at 2.42 to 2.55 Å.", "In HSE06 some of the charge is in a band at a charge of 0, so that state is left out.", "Where La has a partly filled d or f shell, its levels are less sure, since its structures and spins come from semilocal functionals, and a hybrid too can misplace such a shell. At a charge of −1 the extra electrons spread widely from each of the search's usual starting structures that settled in PBEsol, whose conduction band lies too low. So four distorted starting structures were relaxed again at a k-point where that band lies 0.05 eV higher. None gave a settled structure with those electrons localised in the gap. A DX centre isn't ruled out.", "These further numbers aren't settled. A state at a charge of 0 isn't counted, since some of the charge is in a band. If it is counted, then by HSE06's own states, at +1 and 0, (+1/0) lies 0.13 eV inside the conduction band. The energy of so spread an electron depends on the cell. At its one k-point, the perfect crystal's lowest empty level lies 0.09 eV above the conduction-band bottom, and the electron gains up to 0.06 eV by exchange with itself.", "A shallow level's depth isn't the hybrid's own, since the model takes its mass and permittivity from the study in r²SCAN. In the study in r²SCAN, one electron traps itself in the perfect crystal by 0.39 eV, which is more than a shallow level here binds it. So it may trap itself beside the defect too, and that level be deeper. HSE06 often makes so wide a gap too narrow, by a few tenths of an eV or, in the widest, by over 2 eV, so levels may lie further from one edge or both than is given, and one just inside the true gap may be missed."], "on_the_method": {"known_error": "Twenty donors' levels were 0.13 eV from measured ones on average, but the eight deeper than 0.1 eV were 0.3 off and the worst 1.2."}}, "run_times": {"this_property": ["Our DFT code, HSE06 single point with band energies (54 atoms, 5 k-points, bands at 4 k-points): 12 min on 32 vCPUs (AMD EPYC).", "Our DFT code, r²SCAN single point with band energies (54 atoms, 24 k-points, bands at 4 k-points): 27 s on 16 vCPUs (AMD EPYC).", "Our DFT code, r²SCAN DFPT Γ-point phonons, permittivity and Born charges with their ground state (54 atoms, 24 k-points, further k-points of its own for the field's response): 15 min on 16 vCPUs (AMD EPYC).", "Our DFT code, r²SCAN DFPT Γ-point phonons with their ground state (54 atoms, 60 k-points): 40 min on 16 vCPUs (AMD EPYC).", "pydefect, finite-size charge corrections, 10 runs: 2 to 3 s each on 4 vCPUs (AMD EPYC), summing to 29 s.", "Its runs, timed or not, include those on the perfect crystal, and the semilocal search for the defect's structures."]}}